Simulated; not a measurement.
{"formula": "Ag2S", "space_group": "Cmcm", "property": "band gap under pressure", "method": {"name": "r²SCAN, from cells of slightly less and more volume with the shape and atoms relaxed, at 0 K", "program": "dft", "known_error": "In our tests of r²SCAN on nine mostly stiff crystals without moments, the gap's dE/d ln V was on average 1.0 eV from the measured one and its dE/dP 7 meV per GPa, though a soft crystal's error per GPa can be many times that."}, "notes": ["The remaining notes are on the crystal's structure and ground state.", "r²SCAN puts Cu's and Ag's filled d levels too high, so such a compound's gap is typically 0.6 to 1.1 eV too narrow, and can close."], "caution": "Some of these results are doubtful; see the notes after them.", "structure": {"cell": {"a": 4.76, "b": 6.962, "c": 7.381}, "sites": [["Ag", "4a", 0, 0, 0], ["Ag", "4c", 0, 0.387, 0.25], ["S", "4c", 0, 0.7751, 0.25]], "relaxed_in": "r²SCAN", "starting_structure": "a calculated one from the Materials Project"}, "values": {"gap_slope_with_pressure_meV_per_GPa": null, "gap_slope_with_log_volume_eV": null, "least_direct_gap_slope_with_log_volume_eV": null, "hydrostatic_bulk_modulus_GPa": 24.5}, "ground_state": {"method": "r²SCAN", "program": "dft", "energy_above_hull_meV_per_atom": 0, "band_gap_eV": 1.49, "magnetic_order": "none"}, "notes_on_the_results": {"notes": ["With 2% less and more volume (steps of 0.02 in ln V), and the shape and atoms relaxed, the pressure changes by +0.57 and −0.41 GPa, which is a bulk modulus of 24.5 GPa. Each 1% of volume changes a by −0.21%, b by 0.44% and c by 0.77%.", "The r²SCAN gap changes by −181 meV when squeezed and by +83 meV when stretched. Those make no single slope. The squeezed side alone gives a dE/d ln V of 9.04 eV and the stretched side 4.15, and neither counts as a result.", "The least direct gap changes by −22 meV when squeezed and by −15 meV when stretched. Those make no single slope. The squeezed side alone gives a dE/d ln V of 1.12 eV and the stretched side −0.75, and neither counts as a result.", "The remaining notes are on the crystal's structure and ground state.", "Only estimates put some other structures of this formula higher, so one may still be lower. They rest partly on a stored DFT result in the DFT code's r²SCAN+rVV10, shifted by a fit to the scale of the DFT code's r²SCAN, and partly on a structure that a learned potential relaxed, and DFT didn't."]}, "run_times": {"this_property": ["r²SCAN relaxation in a fixed cell, 8 runs (6 atoms, 405 k-points): from 4 s to 14 s (both of those: 4 steps) on 16 vCPUs, summing to 80 s.", "r²SCAN single point with band energies, 3 runs (6 atoms, 96 k-points): from 9 s (bands at 57 k-points) to 9 s (bands at 56 k-points) on 4 vCPUs (AMD EPYC), summing to 27 s.", "Together these used 23 vCPU-minutes."]}}